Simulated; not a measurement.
{"formula": "Fr2NbSCl5", "space_group": "I4mm", "property": "refractive index and optical absorption", "method": {"name": "r²SCAN+rVV10 by independent particles, moved to HSE06's gap, without excitons, local fields, phonons or spin–orbit coupling", "program": "dft", "known_error": "In our tests on 54 crystals with direct gaps over 1.2 eV, it missed the refractive index measured below the gap by 3% on average, while Abbe numbers were about a quarter too high, and absorption near the edge was often only half the measured."}, "notes": ["The onsets share the error of HSE06's gap. We have no test on such crystals, and in our tests on other compounds of early transition metals HSE06 was usually wider than the measured gap, mostly an edge of absorption, by 0.4 to 1.0 eV.", "The remaining notes are on the crystal's structure and ground state.", "Nearly all the compounds of Fr from which the hull is built are copies of like elements' compounds, so a missing competing phase is likelier than usual.", "The gap of a halide in r²SCAN+rVV10 is typically 25 to 35% too narrow, by our tests."], "values": {"refractive_index_at_long_wavelengths": 1.96, "electronic_permittivity": 3.83, "refractive_index_at_589_nm": 2.04, "refractive_index_at_589_nm_by_polarisation": {"across c": 1.96, "along c": 2.19}, "birefringence_at_long_wavelengths": 0.173, "birefringence_at_589_nm": 0.231, "abbe_number": 14, "onset_of_direct_absorption_at_1_per_μm_eV": 3.6, "onset_above_band_gap_eV": 0.55, "onset_of_direct_absorption_at_10_per_μm_eV": 3.77, "direct_absorption_at_589_nm_per_μm": 0, "efficiency_of_an_ideal_solar_cell_0.5_μm_thick_by_direct_absorption_percent": 1.3}, "structure": {"cell": {"a": 7.284, "c": 10.531}, "sites": [["Fr", "4b", 0, 0.5, 0], ["Nb", "2a", 0, 0, 0.2294], ["S", "2a", 0, 0, 0.021], ["Cl", "2a", 0, 0, 0.4767], ["Cl", "8c", 0.2339, 0.2339, 0.2525]], "relaxed_in": "r²SCAN+rVV10", "starting_structure": "a guess, made by putting other elements into another crystal's structure, with its cell estimated from like compounds, by learned potentials and a fit to DFT's volumes"}, "ground_state": {"method": "r²SCAN+rVV10", "program": "dft", "energy_above_hull_meV_per_atom": 0, "magnetic_order": "none"}, "notes_on_the_results": {"notes": ["Every transition is moved up by 0.82 eV, which makes the least direct gap 3.14 eV, as in HSE06. The band gap in HSE06 is 3.04 eV, and without phonons nothing is absorbed between the two.", "The transition across r²SCAN+rVV10's least direct gap, at Γ, is weak: its Kane energy 2|p|²/m is 0.01 eV, as a mean over polarisations (0.02 across c and 0.00 along c). That is summed over the 2 transitions within about 0.03 eV of the lowest. The first transition at that point whose mean Kane energy is 1 eV or more lies 1.00 eV higher.", "Direct absorption that is under 1 per μm, but can still matter in a thick piece, begins at the least direct gap of 3.14 eV.", "The polarisations' onsets lie close together: their spread, from where one reaches 1 per μm to where all do, is 0.02 eV.", "Up to 10 eV, the mean ε₂, smoothed by 0.1 eV, has peaks of 6.3 at 4.4 eV, 1.5 at 5.3 eV, 3.5 at 6.6 eV and 2.1 at 7.2 eV.", "Sunlight (AM1.5G) offers 1.6 mA/cm² above the band gap of 3.04 eV, of which a film 500 nm thick on a mirror, with no reflection at its front, absorbs 0.5 by direct transitions. With only the radiative loss of a perfect absorber with that gap, a film's efficiency would be 1.3%."]}, "run_times": {"this_property": ["HSE06 single point with band energies (9 atoms, 75 k-points, bands at 5 k-points): 16 s on 16 vCPUs (AMD EPYC).", "r²SCAN+rVV10 single point with independent-particle optics, 2 runs (9 atoms, 75 k-points): 62 s (1 k-point for the optics, 23 empty bands) and 2.2 min (55 empty bands, k·p interpolation between the k-points) on 4 vCPUs (Intel Xeon).", "Together these used 17 vCPU-minutes."]}}